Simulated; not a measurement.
{"formula": "Hf6Ga2Al", "space_group": "P-62m", "property": "electric field gradients and quadrupole couplings", "method": {"name": "r²SCAN", "program": "dft", "known_error": "In our tests on 74 crystals, 83 quadrupole couplings of various elements lay typically 10% from the measured ones, and within 25% four times in five, though small ones can be far off."}, "notes": ["The gradients are for atoms at rest. Vzz is the tensor's principal value of largest size. A coupling is the size of eQVzz/h, for the isotope's tabulated quadrupole moment Q (Stone, IAEA, INDC(NDS)-0833, 2021). A site's number counts its element's sites in the structure's order.", "Spin–orbit coupling is left out, which can move the gradients at and beside Hf. In our tests it moved some heavy elements' by next to nothing, and Bi's in Bi₂Se₃ by over half."], "caution": "Some of these results are doubtful; see the notes after them.", "values": {"sites": {"Hf1": {"Vzz_1e21_V_per_m2": -3.16, "asymmetry": 0.18, "isotope": "177Hf", "quadrupole_coupling_size_MHz": 258, "highest_NQR_line_MHz": 55.1}, "Hf2": {"Vzz_1e21_V_per_m2": 9.45, "asymmetry": 0.16, "isotope": "177Hf", "quadrupole_coupling_size_MHz": 770, "highest_NQR_line_MHz": 165}, "Ga": {"Vzz_1e21_V_per_m2": 6.52, "asymmetry": 0.0, "isotope": "69Ga", "quadrupole_coupling_size_MHz": 27.0, "highest_NQR_line_MHz": 13.5}, "Al": {"Vzz_1e21_V_per_m2": 0.35, "asymmetry": 0.0, "Vzz_axis": "along c", "isotope": "27Al", "quadrupole_coupling_size_MHz": 1.24, "highest_NQR_line_MHz": 0.373}}}, "structure": {"cell": {"a": 7.503, "c": 3.691}, "sites": [["Hf", "3f", 0.2692, 0, 0], ["Hf", "3g", 0.6032, 0, 0.5], ["Ga", "2c", "1/3", "2/3", 0], ["Al", "1b", 0, 0, 0.5]], "relaxed_in": "r²SCAN", "starting_structure": "a calculated one from the Alexandria database"}, "ground_state": {"method": "r²SCAN", "program": "dft", "energy_above_hull_meV_per_atom": 67, "magnetic_order": "none"}, "notes_on_the_results": {"notes": ["By Löwdin's projections, Al's p orbital along the axis of Vzz holds 0.81 electrons, and the two across it 0.93 each on average. These counts move charge from anions to cations, so they compare only between sites with like neighbours, and to about 0.03 electron. In our tests an imbalance of under 0.2 electron followed the gradient poorly.", "At Hf1, Hf2 and Ga, a coarser mesh of k-points may change the gradient by up to a quarter, or by 0.04 × 10²¹ V/m² where it is small."]}, "run_times": {"this_property": ["r²SCAN single point with electric field gradients (9 atoms, 2,662 k-points): 48 s on 16 vCPUs (Intel Xeon).", "r²SCAN single point with electric field gradients (9 atoms, 1,377 k-points): 51 s on 4 vCPUs (AMD EPYC).", "r²SCAN single point (9 atoms, 686 k-points): 71 s on 4 vCPUs (Intel Xeon).", "Together these used 21 vCPU-minutes."]}}